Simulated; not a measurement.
{"formula": "HgZnO2", "space_group": "R-3m", "property": "phonon spectrum", "method": {"name": "harmonic phonons by finite displacements in r²SCAN", "program": "Our DFT code for the forces and phonopy 4.13 for the interpolation, with our own scripts for the force constants and sums", "known_error": "In our tests of r²SCAN, 11 of 136 crystals with a measured structure had an imaginary mode, and in 7 crystals whose lowest mode was at 20i to 73i cm⁻¹, VASP's lay within 9 cm⁻¹ of it."}, "notes": ["The force constants are from frozen waves at 8 distinct wavevectors, on a superlattice that is at least 12 Å across.", "The LO–TO splitting is from Born charges and ε∞ found by perturbation theory in our DFT code with r²SCAN.", "The optical frequencies at Γ are without the shift of the longitudinal modes.", "The zone's boundary is listed only where a wave doubles the cell.", "The dispersion's lines are in the reciprocal axes of the conventional cell, and run from Γ up to the wave that doubles the primitive cell. A point with * is interpolated, which is least sure for the lowest branches, and can make a real mode imaginary. At ζ = 0 the longitudinal modes have their shift for that direction. A mode with * that lies below the lowest calculated one may be the interpolation's own error.", "A negative frequency is an imaginary one.", "Wavevectors q are in the reciprocal axes of the conventional cell.", "The values leave out spin–orbit coupling.", "The remaining notes are on the crystal's structure and ground state.", "The gap of an oxide of Zn, Cd, In or tetravalent Sn in r²SCAN is often half the real one."], "caution": "Some of these results are doubtful; see the notes after them.", "structure": {"cell": {"a": 3.207, "c": 18.123}, "sites": [["Hg", "3a", 0, 0, 0], ["Zn", "3b", 0, 0, 0.5], ["O", "6c", 0, 0, 0.1095]], "relaxed_in": "r²SCAN", "starting_structure": "a calculated one from the Alexandria database"}, "values": {"has_imaginary_modes": null, "highest_frequency_cm-1": 735, "optical_frequencies_at_gamma_cm-1": [95, 95, 213, 213, 225, 284, 284, 582, 659], "highest_longitudinal_frequency_at_gamma_cm-1": 695, "frequencies_at_zone_boundary_cm-1": {"q = (0, 0, 3/2)": [-4, -4, 52, 52, 140, 217, 239, 239, 272, 272, 612, 735], "q = (1/2, 0, 1/2)": [59, 83, 105, 124, 138, 235, 279, 302, 358, 411, 612, 618], "q = (0, 1/2, 1)": [68, 82, 105, 130, 143, 214, 227, 339, 386, 393, 584, 657]}, "dispersion_cm-1": {"(ζ, 0, 0)": {"ζ = 0": [0, 0, 0, 95, 97, 213, 213, 225, 284, 377, 582, 659], "ζ = 1/8*": [-3, 27, 52, 99, 120, 206, 218, 256, 291, 385, 586, 655], "ζ = 3/8*": [57, 61, 95, 121, 154, 216, 247, 316, 353, 410, 602, 629], "ζ = 3/4": [52, 77, 95, 101, 169, 181, 258, 289, 308, 377, 586, 689], "ζ = 9/8*": [43, 54, 72, 91, 117, 211, 219, 286, 294, 302, 601, 713], "ζ = 3/2": [68, 82, 105, 130, 143, 214, 227, 339, 386, 393, 584, 657]}, "(ζ, ζ, 0)": {"ζ = 0": [0, 0, 0, 95, 97, 213, 213, 225, 284, 377, 582, 659], "ζ = 1/24*": [-6, 16, 33, 96, 104, 212, 215, 234, 287, 380, 583, 657], "ζ = 1/6*": [38, 56, 83, 124, 173, 180, 259, 294, 336, 402, 596, 639], "ζ = 1/4": [67, 73, 94, 142, 161, 209, 301, 326, 349, 405, 609, 619], "ζ = 1/3*": [79, 89, 90, 135, 190, 196, 318, 333, 361, 398, 599, 630], "ζ = 1/2": [68, 82, 105, 130, 143, 214, 227, 339, 386, 393, 584, 657]}, "(0, 0, ζ)": {"ζ = 0": [0, 0, 0, 95, 95, 213, 213, 251, 284, 284, 659, 696], "ζ = 3/8*": [3, 3, 46, 88, 88, 217, 217, 248, 283, 283, 648, 706], "ζ = 3/4*": [5, 5, 73, 73, 89, 227, 227, 238, 279, 279, 630, 721], "ζ = 9/8*": [4, 4, 58, 58, 124, 225, 236, 236, 274, 274, 617, 732], "ζ = 3/2": [-4, -4, 52, 52, 140, 217, 239, 239, 272, 272, 612, 735]}}, "density_of_states": {"bin_width_cm-1": 40, "percent_of_modes": [1, 13, 14, 10, 6, 8, 5, 7, 9, 7, 3, 0, 0, 0, 7, 4, 4, 1, 0], "percent_imaginary": "<0.1"}, "mean_frequency_cm-1": null, "zero_point_energy_meV_per_atom": null, "vibrational_entropy_J_per_K_mol_atoms": null, "isochoric_heat_capacity_J_per_K_mol_atoms": null}, "ground_state": {"method": "r²SCAN", "program": "our DFT code", "energy_above_hull_meV_per_atom": 58, "magnetic_order": "none"}, "notes_on_the_results": {"notes": ["It isn't settled whether any mode is imaginary. The lowest calculated mode is 4i cm⁻¹ at q = (0, 0, 3/2). That mode's stiffness is within the calculation's noise of zero. It has 67% of its kinetic energy on Zn and 33% on O, and moves the atoms mostly perpendicular to c.", "The sums over the modes don't count as values, since they need every mode to be real, which is in doubt. With every imaginary mode taken as a real one of the same size, the sums over the zone give a mean frequency of 271 cm⁻¹, a zero-point energy of 50.4 meV per atom, and at 298 K an entropy of 27.5 and a heat capacity of 20.9 J/(K·mol of atoms). The lowest gap in the spectrum runs from 411 to 581 cm⁻¹."]}, "run_times": {"this_property": ["Our DFT code, r²SCAN single point, 19 runs: from 7 s (4 atoms, 512 k-points) to 24 s (8 atoms, 256 k-points) on 4 vCPUs (AMD EPYC), summing to 6.0 min.", "Our DFT code, r²SCAN single point, 15 runs (16 atoms, 128 k-points): 13 to 18 s each on 16 vCPUs (AMD EPYC), summing to 3.6 min.", "Our DFT code, r²SCAN DFPT permittivity and Born charges with their ground state (4 atoms, 400 k-points, further k-points of its own for the field's response): 36 s on 4 vCPUs (AMD EPYC).", "phonopy, phonon spectrum and thermal properties from given force constants (4 atoms): 2 s on 4 vCPUs (AMD EPYC).", "phonopy, phonon density of states from given force constants (4 atoms): 2 s on 4 vCPUs (AMD EPYC).", "phonopy, phonon dispersion from given force constants (4 atoms): 2 s on 4 vCPUs (AMD EPYC).", "Together these used 85 vCPU-minutes."]}}